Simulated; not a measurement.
{"formula": "MgB2", "space_group": "P6/mmm", "property": "relaxed structure and ground state", "method": {"name": "vdW-DF3-opt2", "program": "VASP 6.6.1", "in_general": "The crystal is relaxed with density functional theory in VASP, a plane-wave PAW code, using vdW-DF3-opt2, a nonlocal van der Waals functional, with spin. DFT starts from a learned potential's guess (PET-MAD or PET-OMat) where that lies near the starting structure, and from the starting structure too where the guess goes far. A few collinear magnetic orders are tried wherever a moment survives, and the relaxation keeps the starting symmetry unless such an order lowers it. All this is at 0 K, for perfectly ordered crystals, without zero-point energy, spin–orbit coupling or a Hubbard U. VASP gives the energies, forces and stresses, and our own optimiser moves the atoms and the cell, with the stress corrected for the finite cutoff."}, "values": {"volume_Å3_per_atom": 9.51, "density_g_per_cm3": 2.67, "formation_energy_eV_per_atom": -0.153, "band_gap_eV": 0.0, "magnetic_order": "none"}, "structure": {"cell": {"a": 3.068, "c": 3.499}, "sites": [["Mg", "1a", 0, 0, 0], ["B", "2d", "1/3", "2/3", 0.5]], "relaxed_in": "vdW-DF3-opt2", "starting_structure": "a measured one from the Crystallography Open Database", "before_relaxation": {"space_group": "P6/mmm", "cell": {"a": 3.085, "c": 3.523}, "sites": [["Mg", "1a", 0, 0, 0], ["B", "2d", "1/3", "2/3", 0.5]]}}, "measured": ["Measured at an unlisted temperature: a = 3.085 Å and c = 3.523 Å (J. Appl. Chem. USSR, engl. trans. 44, 970, 1971; COD 1000026). The relaxed volume is 1.8% smaller."], "notes_on_the_results": {"notes": ["Relaxed MgB₂: space group P6/mmm, 3 atoms in the primitive cell, 9.51 Å³ per atom, 2.67 g/cm³", "Neighbours: Mg has 12 B at 2.49 Å and 6 Mg at 3.07 Å. B has 3 B at 1.77 Å and 6 Mg at 2.49 Å.", "Formation energy: −0.153 eV per atom, from hcp Mg (space group P6_3/mmc) and α-rhombohedral B (space group R-3m).", "Magnetism: no moments survive from a start with parallel spins.", "Band gap (vdW-DF3-opt2): none, so it is a metal. The density of states at the Fermi level, averaged over about 0.1 eV, is 0.23 per eV per atom."]}, "run_times": {"this_calculation": ["VASP, vdW-DF3-opt2 single point (3 atoms, 6×6×6 k-mesh, spin-polarised, light settings): 13 s on 16 vCPUs (AMD EPYC).", "The learned potential PET-OMat, finite-difference Hessian to precondition DFT's relaxation, 2 runs (3 atoms): 7 to 8 s each on 4 vCPUs (AMD EPYC).", "VASP, vdW-DF3-opt2 relaxation, 2 runs (3 atoms): 36 s (900 k-points, 3 steps) and 60 s (4,335 k-points, 4 steps) on 16 vCPUs (Intel Xeon).", "VASP, vdW-DF3-opt2 single point with band energies (3 atoms, 1,859 k-points, bands at 288 k-points): 23 s on 16 vCPUs (Intel Xeon).", "Together these used 36 vCPU-minutes."]}}